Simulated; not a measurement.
{"reaction": "[Ti(OH)₄(H₂O)₂] + C₇H₅NO₄ ⇌ [TiO(C₇H₃NO₄)(H₂O)₃] + 2 H₂O", "what": "Exchange of hydroxide, oxide or water for C₇H₅NO₄, to give Ti(IV) with 1 × dipicolinate, at a net charge of 0", "ligand": {"name": "dipicolinate", "as_a_neutral_molecule": "C₇H₅NO₄", "SMILES_without_its_movable_protons,_and_with_its_donors_numbered": "[n:1]1c(C([O-:4])=[O:5])cccc1C([O-:2])=[O:3]"}, "about": "An equilibrium in water at 25 °C and infinite dilution, of the sort that decides what wet etches, cleans and polishes dissolve and keep in solution. A complex here has one central atom, and is given in its lowest form found, with whatever number of bound waters that has. Ions and ligands are crossed to fill series, so many of these species would really precipitate, polymerise or react further, or form too slowly to be seen, and none of that is considered.", "series": ["Exchange of hydroxide, oxide or water for C₇H₅NO₄, to give M(IV) with 1 × dipicolinate, at a net charge of 0", "Exchange of hydroxide, oxide or water for L, with a charge of 0, to give Ti(IV) with 1 × L, at a net charge of 0", "Exchange of hydroxide, oxide or water for C₇H₅NO₄, to give Ti(IV) with n × dipicolinate, at a net charge of 0", "Exchange of hydroxide, oxide or water for C₇H₅NO₄, to give Ti(IV) with 1 × dipicolinate, at a net charge of q"], "method": {"solvent": "There are two models of the water, both inside a continuum. The fuller one gives each solute 12 explicit outer waters, beyond any that are bound to its centre. The other has no outer waters. The continuum has no hydrogen bonds, and hydrates small or highly charged ions too weakly, so without outer waters a reaction that neutralises charge is often too favourable by many powers of ten.", "structures": "The learned potential OrbMol-v2, with a cheap continuum and corrections from DFT, searched the number of bound waters, the donors, the protons' places, the shape and the conformation. The lowest forms were then relaxed in B3LYP-D4 by PySCF, in C-PCM water with SMD's radii, with def2-SVP on H to F, def2-TZVP on heavier atoms (less the main groups' f functions), and diffuse functions on N, chalcogens and halogens. They were ranked by their free energy in ωB97M-V, the main method, less 8 kJ/mol for each bound water, which is our estimate of its gain from outer waters. The lowest was given outer waters, as were any close second and any likely form with one or two more bound waters, which may last only among outer ones. The lowest of those was then taken, by that method and the potential's vibrations, or by DFT's own where those were in doubt. It's used in every method. The model with no outer waters uses the form from which that cluster was begun, which needn't be its own lowest. Except under its clusters, a species is described below as it is with no outer waters.", "outer_waters": "The learned potential searched about 250 arrangements of the outer waters on that form, and B3LYP-D4 relaxed the whole of the likeliest cluster in which the solute keeps its protons and ligands. Its vibrations are from one-sided differences of DFT's forces, less the potential's estimate of their anharmonic error. A solute X has the chemical potential of X(H₂O)₁₂, less that of (H₂O)₁₂ at a twelfth of the liquid's concentration. One minimum so stands for the liquid's many arrangements. Bound waters may come off as it relaxes, which leaves more than 12 outer ones, and those further ones are subtracted at water's own chemical potential. The solute's conformation isn't searched again among the waters, so it may keep an inner hydrogen bond that they would really open. A free ligand, or an ion with only water's ligands, usually has the mean of two or three independent searches. Any CCSD(T) value with outer waters is ωB97M-V's, plus what CCSD(T) changes in the reaction without them, in which each proton is for this counted as H₃O⁺ less H₂O. There is none if a species has another form among the waters.", "free_energies": "All methods share the terms for nuclear motion: a rigid rotor with B3LYP-D4's unscaled harmonic vibrations, from differences of its forces, with Grimme's free-rotor entropy for modes under about 100 cm⁻¹. Small imaginary wavenumbers, which waters' nearly free turns often give, count as real. The terms include the spin's multiplicity and the symmetry number, which for a complex and its clusters is that of its donors on the nearest ideal polyhedron, halved if it's chiral and its ligand isn't. A linear complex has the whole molecule's, if that is larger. Other forms, conformers and orbital degeneracy aren't counted. Solutes are at 1 mol/L, and water is the pure liquid.", "stand_ins": "So it searched again, with a closed-shell element standing in for the centre, for the outer waters of [Ti(OH)₄(H₂O)₂], and for the outer waters of [TiO(C₇H₃NO₄)(H₂O)₃]. DFT relaxed both results with the real element, and the second was taken if it was clearly lower or a new form.", "energies": "Final energies are single points by PySCF, in the def2-TZVPD basis with density fitting, in SMD's continuum of water at 25 °C, with SMD18's radii for Br and I and at least 2 Å for each metal. Elements past Kr have def2's scalar-relativistic core potentials, and there is no other relativity, no spin–orbit coupling and no counterpoise correction. The second continuum is C-PCM, with 1.2 times the van der Waals radii (1.32 Å for H, and at least 2.4 Å for metals) and no surface tensions. The values in a vacuum are on the same structures. There most ions with two or more negative charges don't bind their last electrons, which only the basis holds in.", "water": "With outer waters, a water molecule's chemical potential is the step from (H₂O)₁₂ to (H₂O)₁₃, by the means of about 16 searches of each. Without them, it's that of one molecule in the continuum, at 55.34 mol/L.", "properties": "Charges, spins and Wiberg's bond orders are of ωB97M-V's orbitals in SMD, in intrinsic atomic orbitals that are built on the free atoms' Hartree–Fock orbitals. The frontier levels are that calculation's too, where the lowest empty one is often a diffuse state, and the dipole is about the centre of mass.", "tests": "Of 464 species that were searched again with twice the starts, 13 came out over 14 kJ/mol lower with outer waters, which is 2.5 powers of ten in a constant, and 13 as much higher. The largest fall was 25 kJ/mol. Of 925 searches of outer waters on ions that had several, 1 ended over 25 kJ/mol above their middle one, or the lower of two. Such a stray is left out, but wouldn't be noticed in a complex with a ligand, which nearly always has only one. In 189 reactions with no outer waters, ωB97M-V/def2-QZVPPD was 2.9 kJ/mol from the main method on average (4.2% of their free energies' mean size). In 189 reactions with no outer waters, ωB97M-V by Psi4 was 0.9 kJ/mol from the main method on average (1.3% of their free energies' mean size).", "runs": "The runs below include those on rival forms, whose warnings needn't apply to the forms that are used."}, "results": [{"model": "with 12 outer waters", "equation": "[Ti(OH)₄(H₂O)₂] + C₇H₅NO₄ ⇌ [TiO(C₇H₃NO₄)(H₂O)₃] + 2 H₂O", "known_error": "We found too few measured constants of this sort to check it. As a rough guide, this is the check of our binding constants. Against 553 binding constants that were measured, or follow from measured constants, ωB97M-V's values with 12 outer waters were 2.5 powers of ten off on average (50% of their mean size), with a mean error of +1.8.", "scatter": "Independent searches of one solute's outer waters scatter by about 6 kJ/mol, which here is a standard deviation of about 1.4 in the value.", "log₁₀ K of exchange": {"ωB97M-V": 16.7, "PBE0-D3(BJ)": 15.7, "r²SCAN-D4": 15.4}, "agreement": "The 3 methods agree in sign, and span 1.3, or 8% of ωB97M-V's value. They share the structures and the model of the water, whose errors aren't in that spread."}, {"model": "with no outer waters", "equation": "[Ti(OH)₄(H₂O)₂] + C₇H₅NO₄ ⇌ [TiO(C₇H₃NO₄)(H₂O)₃] + 2 H₂O", "known_error": "We found too few measured constants of this sort to check it. As a rough guide, this is the check of our binding constants. Against 553 binding constants that were measured, or follow from measured constants, ωB97M-V's values with no outer waters were 9.3 powers of ten off on average (185% of their mean size), with a mean error of +9.3.", "log₁₀ K of exchange": {"ωB97M-V": 15.4, "PBE0-D3(BJ)": 14.9, "r²SCAN-D4": 14.1, "LC-ωPBE-D3(BJ)": 17.5}, "agreement": "The 4 methods agree in sign, and span 3.4, or 22% of ωB97M-V's value. They share the structures and the model of the water, whose errors aren't in that spread.", "in_another_continuum": {"ωB97M-V in C-PCM": 14.1}}], "free_energy's_parts_kJ_per_mol": {"ωB97M-V energy in a vacuum": -42.6, "ωB97M-V SMD solvation": -51.3, "B3LYP-D4 nuclear motion, with spin and symmetry": 5.8, "total with no outer waters": -88.1, "ωB97M-V change to the model with outer waters": -7.4, "total with 12 outer waters": -95.5}, "species": [{"species": "[Ti(OH)₄(H₂O)₂]", "spin": "singlet", "coordination_number": 6, "shape": "distorted octahedral", "opposite_each_other": ["H₂O and OH", "H₂O and OH", "OH and OH"], "bonds_to_the_centre": [{"donor": "OH", "B3LYP-D4_lengths_Å": [1.843, 1.851, 1.873, 1.9], "ωB97M-V_bond_orders": [0.96, 0.92, 0.86, 0.77]}, {"donor": "H₂O", "B3LYP-D4_lengths_Å": [2.32, 2.424], "ωB97M-V_bond_orders": [0.22, 0.17]}], "ωB97M-V_charges_e": {"Ti": 1.49, "OH, on average": -0.43, "H₂O, on average": 0.12}, "most_positive_proton": {"on": "O", "ωB97M-V_charge_e": 0.427, "B3LYP-D4_bond_length_Å": 0.97}, "ωB97M-V_levels_eV": {"highest filled": -10.737, "lowest empty": 0.595}, "ωB97M-V_dipole_D": 10.85, "ωB97M-V_SMD_solvation_energy_kJ_per_mol": -156.3, "B3LYP-D4_zero_point_energy_kJ_per_mol": 260.5, "symmetry_number": 2, "searched": {"relaxations by the learned potential": 264, "constitutions ranked by DFT": 17, "forms that DFT began to relax": 7}, "other_forms": [{"form": "[Ti(OH)₄]", "spin": "singlet", "shape": "tetrahedral", "donors": {"OH": 4}, "free_energy_above_it_with_no_outer_waters_kJ_per_mol": {"ωB97M-V": -23.2, "PBE0-D3(BJ)": -31.7, "r²SCAN-D4": -17.3, "LC-ωPBE-D3(BJ)": -33.4}}, {"form": "[Ti(OH)₄(H₂O)]", "spin": "singlet", "shape": "trigonal bipyramidal", "donors": {"OH": 4, "H₂O": 1}, "free_energy_above_it_with_no_outer_waters_kJ_per_mol": {"ωB97M-V": -15.1, "PBE0-D3(BJ)": -18.9, "r²SCAN-D4": -11.7, "LC-ωPBE-D3(BJ)": -19.8}}], "forms_compared_with_outer_waters": {"about": "Each is from its own search, and as DFT left it. Their free energies are by ωB97M-V and the learned potential's vibrations, and are unsure by about 10 kJ/mol. ", "forms": [{"form": "[Ti(OH)₄(H₂O)₂]", "spin": "singlet", "shape": "octahedral", "donors": {"OH": 4, "H₂O": 2}, "free_energy_kJ_per_mol": 0}, {"form": "[Ti(OH)₄(H₂O)]", "spin": "singlet", "shape": "trigonal bipyramidal", "donors": {"OH": 4, "H₂O": 1}, "free_energy_kJ_per_mol": 0}, {"form": "[Ti(OH)₄]", "spin": "singlet", "shape": "tetrahedral", "donors": {"OH": 4}, "free_energy_kJ_per_mol": 4}]}, "its_clusters_with_outer_waters": [{"hydrogen_bonds_given_to_the_outer_waters": 8, "hydrogen_bonds_taken_from_them": 6, "ωB97M-V_charge_on_them_e": 0.03, "B3LYP-D4_bonds_to_the_centre_Å": {"OH": [1.845, 1.846, 1.859, 1.969], "H₂O": [2.232, 2.536]}, "ωB97M-V_chemical_potential_less_that_with_no_outer_waters_kJ_per_mol": 7.1}, {"hydrogen_bonds_given_to_the_outer_waters": 6, "hydrogen_bonds_taken_from_them": 6, "ωB97M-V_charge_on_them_e": 0.01, "B3LYP-D4_bonds_to_the_centre_Å": {"OH": [1.823, 1.834, 1.872, 1.958], "H₂O": [2.372, 2.415]}, "ωB97M-V_chemical_potential_less_that_with_no_outer_waters_kJ_per_mol": -1.8}]}, {"species": "C₇H₅NO₄", "spin": "singlet", "the_ligands'_movable_protons_are_on": {"carboxyl O": 2}, "most_positive_proton": {"on": "O", "ωB97M-V_charge_e": 0.436, "B3LYP-D4_bond_length_Å": 0.976}, "ωB97M-V_most_negative_donor's_charge_e": -0.59, "ωB97M-V_levels_eV": {"highest filled": -10.201, "lowest empty": -0.025}, "ωB97M-V_dipole_D": 5.07, "ωB97M-V_SMD_solvation_energy_kJ_per_mol": -55.7, "B3LYP-D4_zero_point_energy_kJ_per_mol": 309.1, "symmetry_number": 1, "searched": {"relaxations by the learned potential": 440, "constitutions ranked by DFT": 4, "forms that DFT began to relax": 10}, "other_forms": [{"form": "C₇H₅NO₄", "spin": "singlet", "the_ligands'_movable_protons_are_on": {"ring N": 1, "carboxyl O": 1}, "free_energy_above_it_with_no_outer_waters_kJ_per_mol": {"ωB97M-V": 14.4, "PBE0-D3(BJ)": 11.4, "r²SCAN-D4": 8.9, "LC-ωPBE-D3(BJ)": 10.7}}], "forms_compared_with_outer_waters": {"about": "Each is from its own search, and as DFT left it. Their free energies are by ωB97M-V and the learned potential's vibrations, and are unsure by about 10 kJ/mol. ", "forms": [{"form": "C₇H₅NO₄", "spin": "singlet", "the_ligands'_movable_protons_are_on": {"carboxyl O": 2}, "free_energy_kJ_per_mol": 0}, {"form": "C₇H₅NO₄", "spin": "singlet", "the_ligands'_movable_protons_are_on": {"ring N": 1, "carboxyl O": 1}, "free_energy_kJ_per_mol": 3}]}, "its_clusters_with_outer_waters": [{"hydrogen_bonds_given_to_the_outer_waters": 2, "hydrogen_bonds_taken_from_them": 2, "ωB97M-V_charge_on_them_e": 0.13, "ωB97M-V_chemical_potential_less_that_with_no_outer_waters_kJ_per_mol": 10.1}, {"hydrogen_bonds_given_to_the_outer_waters": 2, "hydrogen_bonds_taken_from_them": 4, "ωB97M-V_charge_on_them_e": 0.05, "ωB97M-V_chemical_potential_less_that_with_no_outer_waters_kJ_per_mol": 12.8}, {"hydrogen_bonds_given_to_the_outer_waters": 2, "hydrogen_bonds_taken_from_them": 5, "ωB97M-V_charge_on_them_e": 0.07, "ωB97M-V_chemical_potential_less_that_with_no_outer_waters_kJ_per_mol": 7.5}]}, {"species": "[TiO(C₇H₃NO₄)(H₂O)₃]", "spin": "singlet", "coordination_number": 7, "shape": "pentagonal bipyramidal", "opposite_each_other": ["H₂O and O"], "bonds_to_the_centre": [{"donor": "carboxyl O of C₇H₃NO₄", "B3LYP-D4_lengths_Å": [2.094, 2.1], "ωB97M-V_bond_orders": [0.42, 0.42]}, {"donor": "ring N of C₇H₃NO₄", "B3LYP-D4_lengths_Å": [2.183], "ωB97M-V_bond_orders": [0.39]}, {"donor": "O", "B3LYP-D4_lengths_Å": [1.643], "ωB97M-V_bond_orders": [1.98]}, {"donor": "H₂O", "B3LYP-D4_lengths_Å": [2.203, 2.212, 2.33], "ωB97M-V_bond_orders": [0.29, 0.29, 0.17]}], "ωB97M-V_charges_e": {"Ti": 1.36, "C₇H₃NO₄": -1.16, "O": -0.64, "H₂O, on average": 0.15}, "most_positive_proton": {"on": "O", "ωB97M-V_charge_e": 0.437, "B3LYP-D4_bond_length_Å": 0.971}, "ωB97M-V_levels_eV": {"highest filled": -10.198, "lowest empty": -0.113}, "ωB97M-V_dipole_D": 11.33, "ωB97M-V_SMD_solvation_energy_kJ_per_mol": -201.7, "B3LYP-D4_zero_point_energy_kJ_per_mol": 456.6, "symmetry_number": 1, "searched": {"relaxations by the learned potential": 264, "constitutions ranked by DFT": 32, "forms that DFT began to relax": 9}, "other_forms": [{"form": "[Ti(C₇H₃NO₄)(OH)₂(H₂O)]", "spin": "singlet", "shape": "octahedral", "donors": {"ring N of C₇H₃NO₄": 1, "carboxyl O of C₇H₃NO₄": 2, "OH": 2, "H₂O": 1}, "free_energy_above_it_with_no_outer_waters_kJ_per_mol": {"ωB97M-V": -2.9, "PBE0-D3(BJ)": -12.9, "r²SCAN-D4": -9.6, "LC-ωPBE-D3(BJ)": -5.1}}, {"form": "[Ti(C₇H₃NO₄)(OH)₂]", "spin": "singlet", "shape": "trigonal bipyramidal", "donors": {"ring N of C₇H₃NO₄": 1, "carboxyl O of C₇H₃NO₄": 2, "OH": 2}, "free_energy_above_it_with_no_outer_waters_kJ_per_mol": {"ωB97M-V": 7.0, "PBE0-D3(BJ)": -8.9, "r²SCAN-D4": -0.3, "LC-ωPBE-D3(BJ)": 1.9}}], "B3LYP-D4_harmonic_wavenumbers_cm⁻¹": "22i 53 66 85 114 120 126 146 172 174 181 205 224 233 234 237 250 261 272 295 299 332 338 361 405 443 453 466 482 486 489 562 601 619 643 682 699 747 780 818 834 880 947 956 970 1047 1052 1088 1150 1215 1222 1324 1395 1400 1464 1511 1564 1569 1574 1640 1656 1674 1687 3212 3229 3232 3729 3730 3760 3809 3812 3838", "B3LYP-D4_atoms_Å": "Ti 0.000 0.000 0.000; N 1.943 0.152 0.983; C 2.024 0.710 2.192; C 0.701 1.267 2.648; O -0.231 1.101 1.773; O 0.568 1.826 3.739; C 3.233 0.769 2.883; C 4.370 0.232 2.272; C 4.272 -0.330 0.995; C 3.022 -0.346 0.377; C 2.709 -0.860 -1.004; O 1.468 -0.707 -1.317; O 3.574 -1.354 -1.730; H 3.276 1.231 3.870; H 5.334 0.260 2.785; H 5.140 -0.744 0.481; O -0.448 -1.454 0.619; O -2.024 0.891 0.009; O -0.901 -0.228 -1.997; O 0.616 2.072 -0.869; H -2.107 1.445 0.804; H -2.254 1.463 -0.742; H -1.767 -0.665 -2.040; H -0.301 -0.750 -2.556; H 0.478 2.189 -1.823; H 0.197 2.842 -0.453", "forms_compared_with_outer_waters": {"about": "Each is from its own search, and as DFT left it. Their free energies are by ωB97M-V and the learned potential's vibrations, and are unsure by about 10 kJ/mol. ", "forms": [{"form": "[TiO(C₇H₃NO₄)(H₂O)₃]", "spin": "singlet", "shape": "pentagonal bipyramidal", "donors": {"ring N of C₇H₃NO₄": 1, "carboxyl O of C₇H₃NO₄": 2, "O": 1, "H₂O": 3}, "free_energy_kJ_per_mol": 0}, {"form": "[Ti(C₇H₃NO₄)(OH)₂(H₂O)]", "spin": "singlet", "shape": "octahedral", "donors": {"ring N of C₇H₃NO₄": 1, "carboxyl O of C₇H₃NO₄": 2, "OH": 2, "H₂O": 1}, "free_energy_kJ_per_mol": 12}]}, "its_clusters_with_outer_waters": [{"hydrogen_bonds_given_to_the_outer_waters": 6, "hydrogen_bonds_taken_from_them": 6, "ωB97M-V_charge_on_them_e": 0.05, "B3LYP-D4_bonds_to_the_centre_Å": {"carboxyl O of C₇H₃NO₄": [2.073, 2.1], "ring N of C₇H₃NO₄": [2.201], "O": [1.663], "H₂O": [2.188, 2.212, 2.292]}, "ωB97M-V_chemical_potential_less_that_with_no_outer_waters_kJ_per_mol": -12.7}], "the_first_cluster's_B3LYP-D4_atoms_Å": "Ti 0.000 0.000 0.000; N 1.975 -0.063 0.968; C 2.105 0.360 2.226; C 0.820 0.936 2.748; O -0.121 0.930 1.879; O 0.725 1.380 3.902; C 3.326 0.289 2.895; C 4.427 -0.227 2.204; C 4.284 -0.633 0.873; C 3.023 -0.530 0.288; C 2.653 -0.847 -1.134; O 1.406 -0.663 -1.371; O 3.488 -1.212 -1.972; H 3.406 0.638 3.925; H 5.399 -0.298 2.697; H 5.125 -1.015 0.294; O -0.507 -1.496 0.520; O -1.924 1.031 0.150; O -0.975 -0.161 -1.979; O 0.782 2.039 -0.698; H -2.329 0.959 1.065; H -2.625 0.675 -0.438; H -1.939 -0.342 -1.942; H -0.599 -0.878 -2.558; H 0.844 2.072 -1.679; H 0.191 2.779 -0.441; O -2.611 4.247 2.604; H -2.283 3.568 3.235; H -2.086 4.109 1.785; O 0.003 -2.044 -3.669; H -0.572 -2.253 -4.420; H 0.798 -1.583 -4.043; O 0.645 1.652 -3.443; H -0.142 1.141 -3.164; H 0.314 2.344 -4.037; O -3.089 -3.348 -2.304; H -2.186 -3.486 -1.939; H -3.302 -2.428 -2.055; O -4.950 2.937 1.986; H -5.168 3.094 1.055; H -4.158 3.507 2.165; O -3.293 0.769 2.423; H -3.998 1.435 2.242; H -2.789 1.152 3.179; O -3.223 -1.749 1.167; H -2.255 -1.767 0.990; H -3.335 -0.953 1.730; O 2.174 -0.560 -4.419; H 1.740 0.278 -4.151; H 2.717 -0.810 -3.639; O -3.602 -0.663 -1.280; H -4.503 -0.377 -1.492; H -3.634 -1.099 -0.384; O -1.294 3.704 0.159; H -1.688 4.250 -0.538; H -1.704 2.813 0.060; O -0.440 -3.575 -1.351; H -0.439 -2.877 -0.658; H -0.124 -3.112 -2.155; O -1.849 2.159 4.324; H -0.896 1.896 4.245; H -2.044 2.198 5.272"}], "run_times": ["a search by a learned potential (OrbMol-v2, with a cheap continuum), with single points by B3LYP-D4 in C-PCM water in PySCF, 2 runs (3 to 18 atoms): 18 to 147 s each on 8 vCPUs (AMD EPYC).", "relaxation of the likeliest forms by B3LYP-D4 in C-PCM water, in PySCF, 4 runs (15 to 17 atoms): 50 to 272 s each on 8 vCPUs (AMD EPYC, Intel Xeon).", "a search by a learned potential (OrbMol-v2, with a cheap continuum), with single points and forces by B3LYP-D4 in C-PCM water in PySCF (18 atoms): 146 s on 8 vCPUs (Intel Xeon).", "relaxation of the likeliest forms by B3LYP-D4 in C-PCM water, in PySCF (3 atoms): 17 s on 4 vCPUs (AMD EPYC).", "vibrations by B3LYP-D4 in C-PCM water, in PySCF, 3 runs (3 to 12 atoms): 5 to 366 s each on 4 vCPUs (AMD EPYC).", "def2-TZVPD single points in PySCF, in four functionals in SMD water, and in ωB97M-V also in C-PCM and a vacuum, 10 runs (3 to 17 atoms): 11 to 541 s each on 4 vCPUs (AMD EPYC).", "vibrations by B3LYP-D4 in C-PCM water, in PySCF, 6 runs (15 to 26 atoms): 154 to 1,497 s each on 16 vCPUs (AMD EPYC, Intel Xeon).", "a search for forms with more bound waters by a learned potential (OrbMol-v2, with a cheap continuum), with single points by B3LYP-D4 in C-PCM water in PySCF (18 atoms): 66 s on 8 vCPUs (Intel Xeon).", "a search of outer waters by a learned potential (OrbMol-v2, with a cheap continuum), 16 runs (45 to 62 atoms): 400 to 1,806 s each on 32 vCPUs (AMD EPYC, Intel Xeon).", "relaxation with outer waters by B3LYP-D4 in C-PCM water, in PySCF, 22 runs (45 to 53 atoms): 397 to 1,819 s each on 16 vCPUs (AMD EPYC, Intel Xeon).", "a search of outer waters by a learned potential (OrbMol-v2, with a cheap continuum), with a closed-shell stand-in for the centre, 10 runs (45 to 62 atoms): 612 to 2,335 s each on 32 vCPUs (AMD EPYC, Intel Xeon).", "def2-TZVPD single points in PySCF, in three functionals in SMD water, 8 runs (45 to 51 atoms): 791 to 1,201 s each on 16 vCPUs (AMD EPYC).", "vibrations with outer waters by B3LYP-D4 in C-PCM water, in PySCF, 14 runs (51 to 62 atoms): 1,324 to 4,371 s each on 32 vCPUs (AMD EPYC, Intel Xeon).", "a search by a learned potential (OrbMol-v2, with a cheap continuum), with single points by B3LYP-D4 in C-PCM water in PySCF, 2 runs (17 atoms): 236 to 262 s each on 16 vCPUs (AMD EPYC).", "def2-TZVPD single points in PySCF, in three functionals in SMD water, 8 runs (53 to 62 atoms): 711 to 1,868 s each on 32 vCPUs (AMD EPYC, Intel Xeon).", "a search by a learned potential (OrbMol-v2, with a cheap continuum), with single points and forces by B3LYP-D4 in C-PCM water in PySCF (32 atoms): 1,310 s on 16 vCPUs (AMD EPYC).", "relaxation of the likeliest forms by B3LYP-D4 in C-PCM water, in PySCF (26 atoms): 578 s on 16 vCPUs (AMD EPYC).", "def2-TZVPD single points in PySCF, in four functionals in SMD water, and in ωB97M-V also in C-PCM and a vacuum, 4 runs (20 to 26 atoms): 554 to 1,320 s each on 8 vCPUs (AMD EPYC).", "relaxation with outer waters by B3LYP-D4 in C-PCM water, in PySCF, 4 runs (59 to 62 atoms): 796 to 1,241 s each on 32 vCPUs (AMD EPYC, Intel Xeon)."]}